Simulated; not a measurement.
{"material": "amorphous Si₆₀Mg₂₁Ti₁₂B₇ oxide", "family": "silicate glasses and oxynitrides", "design": {"base": "Si", "second": "Ti", "second_percent": 12, "third": "B", "third_percent": 7, "fourth": "Mg", "fourth_percent": 21, "nitrogen": 0}, "nominal_atomic_percent": {"B": 2.54, "Mg": 7.62, "O": 63.7, "Si": 21.78, "Ti": 4.36}, "method": "The learned potential PET-MAD-S 1.6 cooled 6 melts of about 99 atoms (starting temperature 3800 to 4400 K) at 110 to 120 K/ps, with its pressure corrected to DFT's, to 45% of their starting temperature, and then to 300 K in a few ps. r²SCAN+rVV10 then relaxed each glass's atoms and volume at 0 K. Springs kept the hot anions from pairing. So fast a quench leaves more disorder than a real glass has, and the composition may really crystallise or unmix. VASP then calculated the cells in r²SCAN+rVV10 at one k-point, without spin. A cell counts as relaxed if no force is over 0.15 eV/Å. A learned potential proposes how the ions follow a strain or a field, and directions in which it slides are pinned. That can leave one cell's modulus a fifth too high. The moduli are Voigt's averages, an upper bound. Neighbours are counted within 1.32 times the cation's usual distance to its three nearest anions, and their means are over the cations. The mean bond length averages each kind of bond's median. The formation energy is from the elements' crystals and molecules, whose runs had their own cutoff and k-meshes, with no correction. The electrons' responses are plain r²SCAN's. The spectrum is of independent electrons on a finer mesh, with the empty bands raised by HSE06's shift. Tauc's line is fitted where α is 30,000 to 100,000 per cm, and no gap is given where it ends well below the cells' lowest transitions. The index is at 633 nm, from ε∞ in a finite field, with that spectrum's dispersion.", "check_against_measurements": {"summary": "Against measurements on dense films and bulk glasses of oxides and oxynitrides, this method's mean error, and its root-mean-square error in a change, were: density 1% low and 5% (45 cases); Young's modulus 18% low and 21% (29 cases); index 1% high and 3% (34 cases); dielectric constant κ 3% low and 37% (76 cases); Tauc gap 13% low and 23% (31 cases, and 1 with no value). Over amorphous materials of all sorts, they were 1% high and 2% for 50 bond lengths, and 1% high and 13% for 53 coordination numbers. No formation energy or thermal conductivity was compared.", "properties": {"density": {"bar": "met", "least_change_taken_as_resolved": "12%"}, "Young's modulus": {"bar": "missed, with an error in a change of 21% (23% among films), against a bar of 11% and 64% for predicting no change", "least_change_taken_as_resolved": "26%"}, "refractive index": {"bar": "missed, with an error in a change of 4.1% among films, against a bar of 3.5% and 19% for predicting no change", "least_change_taken_as_resolved": "7%"}, "dielectric constant κ": {"bar": "missed, with an error in a change of 37% (45% among films), against a bar of 15% and 90% for predicting no change", "least_change_taken_as_resolved": "57%"}, "Tauc gap": {"bar": "missed, with an error in a change of 23%, against a bar of 9% and 39% for predicting no change", "least_change_taken_as_resolved": "26%"}, "mean bond length": {"bar": "missed, with an error in a change of 2.7% among films, against a bar of 2% and 22% for predicting no change", "least_change_taken_as_resolved": "4%"}, "mean coordination number": {"bar": "missed, with an error in a change of 13% (15% among films), against a bar of 10% and 69% for predicting no change", "least_change_taken_as_resolved": "17%"}}}, "density_g_per_cm3": {"mean": 2.608, "standard_error": 0.049, "cells": 6}, "youngs_modulus_gpa": {"mean": 77.204, "standard_error": 4.996, "cells": 6}, "refractive_index": {"mean": 1.615, "standard_error": 0.014, "cells": 4}, "static_dielectric_constant": {"mean": 6.092, "standard_error": 0.268, "cells": 4}, "tauc_gap_ev": {"mean": 4.7, "standard_error": 0.047, "cells": 4}, "mean_coordination": {"mean": 4.218, "standard_error": 0.035, "cells": 6}, "mean_bond_length_angstrom": {"mean": 1.746, "standard_error": 0.008, "cells": 6}, "formation_energy_ev_per_atom": {"mean": -2.97, "standard_error": 0.009, "cells": 6}, "reuss_lower_bound_on_youngs_modulus_gpa": 73.311, "neighbours": {"B": {"O": {"number": 3.071, "median_distance_angstrom": 1.38}}, "Mg": {"O": {"number": 4.609, "median_distance_angstrom": 2.022}}, "O": {"B": {"number": 0.113, "median_distance_angstrom": 1.38}, "Mg": {"number": 0.559, "median_distance_angstrom": 2.022}, "Si": {"number": 1.383, "median_distance_angstrom": 1.625}, "Ti": {"number": 0.348, "median_distance_angstrom": 1.9}}, "Si": {"O": {"number": 4.031, "median_distance_angstrom": 1.625}}, "Ti": {"O": {"number": 5.077, "median_distance_angstrom": 1.9}}}, "spectrum": {"note": "Near and below the gap it includes the defect states that so fast a quench leaves.", "photon_energy_ev": [3.7, 4.2, 4.7, 5.2, 5.7, 6.2, 6.7, 7.2, 7.7], "epsilon_2": [0.0, 0.003, 0.041, 0.142, 0.511, 1.006, 0.909, 0.827, 0.945]}, "notes_on_the_results": {"remarks": ["HSE06's highest filled and lowest empty levels at Γ, which may be a defect's, lie 4.07, 4.84, 4.18, 4.40 eV apart in the cells. It puts the six levels on each side of the gap 1.34 eV further apart, on average, than r²SCAN does.", "Tauc's line is fitted to the cells' mean r²SCAN spectrum of independent electrons, raised by that much, where α is 30,000 to 100,000 cm⁻¹. α first reaches 10,000 cm⁻¹ at 4.80 eV and 100,000 cm⁻¹ at 5.95 eV.", "The cells' own indices are 1.613, 1.610, 1.583, 1.652, and those cells' mean density is 2.595 g/cm³."]}, "run_times": ["melt and quench on the learned potential PET-MAD-S 1.6 (with VASP's single points, to correct its pressure), 6 runs (97 to 102 atoms): 6,916 to 9,325 s each on 4 vCPUs (AMD EPYC).", "r²SCAN+rVV10 relaxation in VASP, 6 runs (97 to 102 atoms): 204 to 2,173 s each on 16 vCPUs (AMD EPYC, Intel Xeon).", "r²SCAN response to a field in VASP, 4 runs (97 to 99 atoms): 732 to 3,331 s each on 16 vCPUs (AMD EPYC, Intel Xeon).", "r²SCAN+rVV10 force constants in VASP, 4 runs (97 to 99 atoms): 486 to 1,079 s each on 16 vCPUs (AMD EPYC, Intel Xeon).", "r²SCAN+rVV10 elastic constants in VASP, 6 runs (97 to 102 atoms): 813 to 2,807 s each on 16 vCPUs (AMD EPYC, Intel Xeon).", "HSE06 levels in VASP, 4 runs (97 to 99 atoms): 111 to 194 s each on 16 vCPUs (AMD EPYC, Intel Xeon).", "r²SCAN optical spectrum in VASP, 4 runs (97 to 99 atoms): 344 to 688 s each on 16 vCPUs (AMD EPYC, Intel Xeon).", "r²SCAN response to a field in VASP (again, by damped steps, as the Born charges had missed their sum rule), 3 runs (97 to 99 atoms): 2,098 to 3,444 s each on 16 vCPUs (AMD EPYC)."]}